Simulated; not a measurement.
{"formula": "MgNi2PdN", "space_group": "P4/mmm", "property": "electric field gradients and quadrupole couplings", "method": {"name": "r²SCAN", "program": "our DFT code", "known_error": "In our tests on 74 crystals, 83 quadrupole couplings of various elements lay typically 10% from the measured ones, and within 25% four times in five, though small ones can be far off."}, "notes": ["The gradients are for atoms at rest. Vzz is the tensor's principal value of largest size. A coupling is the size of eQVzz/h, for the isotope's tabulated quadrupole moment Q (Stone, IAEA, INDC(NDS)-0833, 2021).", "The gradient at Ni is less sure than the known error says. In our repeats of gradients over 0.3 × 10²¹ V/m² that passed our other checks, our DFT code's and VASP's sizes differed by over a quarter at 17 of 48 sites of Ni and 12 of 44 of Ir, against 4% of all others."], "caution": "Some of these results are doubtful; see the notes after them.", "structure": {"cell": {"a": 3.722, "c": 4.198}, "sites": [["Mg", "1a", 0, 0, 0], ["Ni", "2e", 0, 0.5, 0.5], ["Pd", "1c", 0.5, 0.5, 0], ["N", "1b", 0, 0, 0.5]], "relaxed_in": "r²SCAN", "starting_structure": "a calculated one from the Alexandria database"}, "values": {"sites": {"Mg": {"Vzz_1e21_V_per_m2": -1.9, "asymmetry": 0.0, "isotope": "25Mg", "quadrupole_coupling_size_MHz": 9.14, "highest_NQR_line_MHz": 2.74}, "Ni": {"Vzz_1e21_V_per_m2": 4.0, "asymmetry": 0.25, "isotope": "61Ni", "quadrupole_coupling_size_MHz": 15.7, "highest_NQR_line_MHz": 7.93}, "Pd": {"Vzz_1e21_V_per_m2": null}, "N": {"Vzz_1e21_V_per_m2": -0.08, "asymmetry": 0.0, "Vzz_axis": "along c", "isotope": "14N", "quadrupole_coupling_size_MHz": 0.037, "highest_NQR_line_MHz": 0.028}}}, "ground_state": {"method": "r²SCAN", "program": "our DFT code", "energy_above_hull_meV_per_atom": 66, "magnetic_order": "none"}, "notes_on_the_results": {"notes": ["In 10²¹ V/m², Vzz comes out as −8.5 (asymmetry 0.00) at Pd. That isn't given as a value, since it's what is left of large parts that cancel, on which our codes have disagreed.", "By Löwdin's projections, N's p orbital along the axis of Vzz holds 1.56 electrons, and the two across it 1.48 each on average. These counts move charge from anions to cations, so they compare only between sites with like neighbours, and to about 0.03 electron. In our tests an imbalance of under 0.2 electron followed the gradient poorly.", "At Mg and Ni, a coarser mesh of k-points may change the gradient by up to a quarter, or by 0.04 × 10²¹ V/m² where it is small."]}, "run_times": {"this_property": ["Our DFT code, r²SCAN single point with electric field gradients, 2 runs (5 atoms): 22 s (3,168 k-points) and 39 s (6,656 k-points) on 4 vCPUs (AMD EPYC).", "Our DFT code, r²SCAN single point (5 atoms, 1,452 k-points): 13 s on 4 vCPUs (Intel Xeon).", "Together these used 4.9 vCPU-minutes."]}}